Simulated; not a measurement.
{"formula": "Sr10Bi3Sb3", "space_group": "P-62m", "property": "magnetic ground state among collinear orders", "method": {"name": "r²SCAN+rVV10", "program": "dft", "known_error": "On metals with no moment on V to Ni or in an f shell in our tests, it told rightly whether a magnet has a net moment or is an antiferromagnet in 4 of 7, gave moments to 7 of 18 that have no magnetic order, and made weak magnets' moments several times too large. Its competing phases and elements may have used any of our builds. Put on one zero, their energies agreed within 0.13 meV per atom in nine of ten, but about one magnetic run in fifty ended in another state."}, "notes": ["The moments are spins alone, and a site's is that within a sphere whose radius is about 0.4 of its atom's shortest bond.", "A label such as Sr1 counts that element's sites, in the structure's order.", "The values with spin–orbit coupling rest on a further run, with no atom moved and the spins started along c. All the others leave it out.", "The polarisation is averaged over about 0.1 eV."], "caution": "Some of these results are doubtful; see the notes after them.", "structure": {"cell": {"a": 9.597, "c": 7.429}, "sites": [["Sr", "3f", 0.2523, 0, 0], ["Sr", "3g", 0.7472, 0, 0.5], ["Sr", "4h", "1/3", "2/3", 0.2526], ["Bi", "3f", 0.6096, 0, 0], ["Sb", "3g", 0.3898, 0, 0.5]], "relaxed_in": "r²SCAN+rVV10", "starting_structure": "a calculated one from the Alexandria database"}, "values": {"magnetic_order": "ferromagnetic", "kind_of_order_is_decided_in_this_method": false, "net_moment_μB_per_formula_unit": 1.94, "magnetisation_T": 0.038, "site_moments_μB": {"Sr1": 0.06, "Sr2": 0.06}, "with_spin_orbit": {"net_spin_moment_μB_per_formula_unit": 1.91}, "without_it_on_the_same_k_points": {"net_spin_moment_μB_per_formula_unit": 1.92}, "list_of_orders": [{"order": "parallel spins", "energy_meV_per_magnetic_atom": 0}, {"order": "no moments", "energy_meV_per_magnetic_atom": 46}]}, "ground_state": {"method": "r²SCAN+rVV10", "program": "dft", "energy_above_hull_meV_per_atom": 2}, "notes_on_the_results": {"notes": ["By their coarse meshes of k-points, the list's energies can be several meV off.", "The magnetic order is undecided, since a rougher run with opposed spins, which are slight within the atomic spheres, ended near or below parallel spins and wasn't followed up. The values are for the lowest of the other states. DFT often gives a metal weak moments that the real one lacks, so this one's may not be real.", "No state is clearly lower than this one, of those found from seven collinear starts. The list's distances and energies, per magnetic atom, are from rougher runs with fewer k-points, on the structure relaxed from parallel spins. With the two compared states relaxed and with the full k-points, the best other state lies 44 meV per magnetic atom higher. Most of the moment lies outside the spheres of the atoms that count as magnetic, so these energies aren't couplings between those atoms' spins. One rougher run, whose opposed spins are slight within the atomic spheres, ended 1.3 meV per magnetic atom below parallel spins, and isn't counted among the other states. So parallel spins may lead by less or not at all. The atoms that count as magnetic here are 3/5 of the Sr.", "The majority spin has a gap of 0.33 eV, with the Fermi level within 0.05 eV of its lower edge."]}}